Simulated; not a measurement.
{"formula": "V6NiGe", "space_group": "Pm-3", "property": "magnetic moments under pressure", "method": {"name": "r²SCAN, from cells of slightly less and more volume with the shape and atoms relaxed, at 0 K", "program": "dft", "known_error": "In our tests of r²SCAN on three strongly magnetic metals, the net moment's fall with pressure was within 12% of the measured one in two of them, but three times too small in YFe₂, and in 29 crystals whose d ln m/d ln V was 1 or more, another meta-GGA found no magnetic order in half, and typically differed by a factor of two in the rest."}, "caution": "The crystal's structure or ground state is in some doubt; see the notes after the results.", "structure": {"cell": {"a": 4.692}, "sites": [["V", "6f", 0.2443, 0, 0.5], ["Ni", "1a", 0, 0, 0], ["Ge", "1b", 0.5, 0.5, 0.5]], "relaxed_in": "r²SCAN", "starting_structure": "a calculated one from the Open Quantum Materials Database"}, "values": {"log_moment_slope_with_log_volume": 1.63, "hydrostatic_bulk_modulus_GPa": 199}, "ground_state": {"method": "r²SCAN", "program": "dft", "energy_above_hull_meV_per_atom": 32, "magnetic_order": "ferromagnetic"}, "notes_on_the_results": {"notes": ["With 2% less and more volume (steps of 0.02 in ln V), and the shape and atoms relaxed, in the same magnetic order, the pressure changes by +4.15 and −3.81 GPa, which is a bulk modulus of 199 GPa.", "The integral of the spin density's size, which is 0.40 μB per atom, changes by −3.12% when squeezed and by +3.42% when stretched, so d ln m/d ln V is 1.63. The net moment changes by −0.091 and +0.100 μB per formula unit.", "The remaining notes are on the crystal's structure and ground state.", "DFT often gives a metal weak moments that the real one lacks, so this one's may not be real."]}, "run_times": {"this_property": ["r²SCAN relaxation in a fixed cell, 3 runs (8 atoms, 864 k-points, spin-polarised, 3 steps): 12 to 14 s each on 16 vCPUs (AMD EPYC), summing to 39 s."]}}